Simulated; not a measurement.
{"formula": "CaNi2Zn10", "space_group": "Fmmm", "property": "plasma frequency and Fermi velocity", "method": {"name": "r²SCAN", "program": "The DFT code and BoltzTraP2 26.3.1", "known_error": "In our tests on 28 metals, its plasma frequencies missed the measured ones by 13% in the median and were mostly too high, most of all in the magnets Fe and FeSn, at 1.7 and 2.6 times the measured."}, "notes": ["BoltzTraP2 interpolated the bands from 3541 irreducible k-points. The sums over the Fermi surface are at 300 K, without spin–orbit coupling. The plasma frequency is Drude's, unscreened. All electrons are taken to have one mean free path λ, which isn't calculated. Correlations that make electrons heavier are left out."], "values": {"plasma_frequency_eV": 4.98, "rms_fermi_velocity_1e5_m_per_s": 6.09, "resistivity_times_mean_free_path_1e-16_ohm_m2": 13.3, "lowest_plasma_frequency_eV": 4.87, "highest_plasma_frequency_eV": 5.12, "resistivity_times_mean_free_path_along_best_axis_1e-16_ohm_m2": 12.7, "resistivity_times_mean_free_path_along_worst_axis_1e-16_ohm_m2": 14.3}, "structure": {"cell": {"a": 5.008, "b": 12.355, "c": 12.28}, "sites": [["Ca", "4a", 0, 0, 0], ["Ni", "8e", 0.25, 0.25, 0], ["Zn", "8d", 0.25, 0, 0.25], ["Zn", "16m", 0, 0.1147, 0.3927], ["Zn", "16m", 0, 0.1804, 0.1662]], "relaxed_in": "r²SCAN", "starting_structure": "a calculated one from the Alexandria database"}, "ground_state": {"method": "r²SCAN", "program": "dft", "energy_above_hull_meV_per_atom": 47, "magnetic_order": "none"}, "notes_on_the_results": {"notes": ["The plasma frequency is 5.12 eV along b, 4.96 along c and 4.87 along a, with a root mean square of 4.98. On their own k-mesh, these sums have 0.37 states per eV and atom at the Fermi level.", "The resistivity times λ is 12.7 × 10⁻¹⁶ Ω m² along c, 13.1 along b and 14.3 along a, with a harmonic mean of 13.3."]}, "run_times": {"this_property": ["r²SCAN single point with band energies, 10 runs (13 atoms, 256 k-points): from 13 s (bands at 82 k-points) to 60 s (bands at 1,770 k-points) on 16 vCPUs (AMD EPYC), summing to 4.9 min.", "BoltzTraP2, band interpolation and Boltzmann transport, 4 runs (13 atoms, 7 bands): from 7 s (82 irreducible k-points) to 14 s (1,323 irreducible k-points) on 4 vCPUs, summing to 41 s.", "BoltzTraP2, band interpolation and Boltzmann transport (13 atoms, 7 bands, 3,541 irreducible k-points): 39 s on 32 vCPUs (AMD EPYC).", "Together these used 1.7 vCPU-hours."]}}